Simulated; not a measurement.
{"material": "amorphous Al₂O₃", "defect": "V in place of Al", "method": "These results are calculated by density functional theory, in the hybrid HSE06 unless a key names another functional. The film is modelled by 6 periodic cells, with no surface, which were chosen from 8 for a low energy and a wide gap. First the learned potential PET-MAD-S 1.6 quenched them from the melt at about 60 K/ps, with springs to keep hot anions from pairing. r²SCAN then aged each by keeping whichever of over 100 local disturbances lowered it, and r²SCAN+rVV10 relaxed it to zero stress. Plain r²SCAN then relaxed its atoms once more. Each site is a random Al atom of a cell. The film only relaxes about the defect, and isn't melted or annealed with it, so an impurity that was there during growth may be bonded otherwise. Our plane-wave PAW DFT code relaxed each charge at fixed volume and spin, first in r²SCAN (500 eV) from distorted starts and from the neighbouring charges' structures, and then in HSE06 (450 eV) from the best of those, at the k-point (¼, ¼, ¼), with Γ too for the band edges. Spin–orbit coupling and zero-point motion are left out. Charged cells have Kumagai and Oba's correction, and vertical levels that of Gake et al., both in our own code, with the film's dielectric constants from perturbation theory in r²SCAN, at Γ in one to three of its cells.", "known_error": "In our tests, mostly on vacancies, H and main-group guests in oxides and nitrides, a site's thermodynamic level in HSE06 moved by 0.05 eV in VASP at the same structures (root mean square), by 0.2 in a cell four times as large, and by 0.2 with 60% more starts, which moved a mean of six sites by 0.1. Most hardly moved, and a few by 1 eV or more. Those starts moved HSE06's vertical levels by 0.4 eV, and formation energies in both HSE06 and r²SCAN by 0.2, apart from two sites in Si₃N₄. Where we compared them, HSE06's gaps of such cells lay from about 1.5 eV under measured ones (SiO₂ and AlN) to about 1 over (Nb₂O₅), so whether a level near an edge is in a real film's gap isn't settled.", "check_against_measurements": "In HSE06, eleven vertical levels in amorphous oxides were 0.9 eV from measured absorption, photoemission and detrapping energies (root mean square), which misses our bar of 0.6, though an absorption also has the attraction that these leave out. The error in a change was 1.2 eV, against 2.1 for predicting none. HSE06's thermodynamic levels in two silicate glasses failed against redox potentials in melts: under 80% of pairs were in order, and changes were worse than predicting none. A melt compensates each charge and these cells don't, and the errors follow the defect's charge, by about 1 eV for each unit.", "definitions": "A level is the Fermi level at which two relaxed charges are equal in energy, whatever barrier lies between them. A vertical level keeps the atoms of its first charge, and has no attraction between electron and hole. Each method's edges are its own highest filled and lowest empty levels of the same cell with nothing added. They can be tail states, and they and the film's own traps can lie on the miscoordinated atoms that a fast quench leaves. U is the level at which a charge gains an electron less that at which it loses one. It is given only at sites where every carrier is on or beside the defect, and the spin on the V changes in both steps with no bond between anions made or broken, so its mean needn't be the difference of the mean levels. A carrier counts as spread if under about half of it lies in a sphere of 15 atoms' volume. So small a cell can't hold a shallow, hydrogen-like state. A state with no unpaired electron is spin-restricted. Each method has its own state of each charge, which is the lowest that it found, except that one with a spread carrier has to be 0.7 eV lower to count, and one with a carrier trapped elsewhere 0.5 eV. Charges that weren't tried can be lower, as the film itself can trap further carriers. A bond is any contact within 0.45 Å of the covalent radii's sum that no third atom bridges at over 80°. Formation energies have the Fermi level at the method's own valence edge, and exchange atoms with bcc V and fcc Al. They leave out what the glass itself gained, where undoing the defect shows a gain. If the V held all the change, its formal valence would be the charge plus 3. An atom's spin or share is that in its Voronoi cell.", "charges_tried": ["+2", "+1", "0", "−1"], "site": "3 of 6", "place_angstrom": [10.1, 0.79, 10.67], "bonds_of_the_Al_that_was_there_in_r2scan": "O at 1.84, O at 1.85, O at 1.85, O at 1.88, O at 1.94 Å", "the_host_cells_atoms_by_number_of_bonds_in_r2scan": {"Al": {"4": 24, "5": 19, "6": 1}, "O": {"2": 4, "3": 59, "4": 3}}, "structure_before_relaxing_made_from_the_r2scan_host": {"lattice_angstrom": [[10.36, -0.039, 0.271], [-0.034, 10.699, -0.003], [0.277, 0.0, 10.578]], "positions_angstrom": {"Al1": [6.64, 3.49, 2.89], "Al2": [4.87, 0.6, 7.61], "Al3": [2.27, 4.06, 1.76], "Al4": [3.29, 3.56, 9.6], "Al5": [0.26, 8.84, 6.88], "Al6": [3.86, 2.22, 3.16], "Al7": [3.17, 7.87, 3.93], "Al8": [5.97, -0.2, 2.23], "Al9": [10.06, 8.43, 10.14], "Al10": [8.07, 2.17, 9.55], "Al11": [4.71, -0.04, 4.65], "Al12": [8.14, 10.13, 8.16], "Al13": [0.46, 6.26, 5.13], "Al14": [3.46, 5.35, 4.43], "Al15": [5.37, 5.02, 0.51], "Al16": [1.55, 4.8, 7.58], "Al17": [7.13, 4.72, 5.48], "Al18": [1.89, 7.46, 0.78], "Al19": [8.29, 7.27, 4.02], "Al20": [7.85, 9.95, 4.78], "Al21": [5.95, 6.98, 3.01], "Al22": [2.87, 0.37, 9.79], "Al23": [0.23, 5.87, 2.11], "Al24": [1.54, 1.74, 7.71], "Al25": [4.91, 2.13, 0.48], "Al26": [2.73, 7.64, 8.69], "Al27": [7.89, 6.03, 0.9], "Al28": [6.01, 8.45, 6.64], "Al29": [8.56, 1.35, 2.71], "Al30": [9.77, 3.57, 4.16], "Al31": [2.48, 9.98, 6.29], "Al32": [5.62, 10.11, 9.77], "Al33": [0.95, 1.42, 2.79], "Al34": [4.57, 7.96, 0.97], "Al35": [2.71, 10.08, 2.18], "Al36": [9.54, 3.67, 7.27], "Al37": [4.51, 5.61, 7.4], "Al38": [10.14, 9.27, 2.44], "Al39": [4.81, 3.06, 5.75], "Al40": [7.15, 7.49, 9.43], "Al41": [9.93, 0.85, 5.75], "Al42": [10.46, 4.06, 10.46], "Al43": [6.22, 3.58, 8.28], "O44": [9.73, 6.1, 3.99], "O45": [8.01, 3.18, 8.09], "O46": [0.76, 10.31, 5.93], "O47": [9.71, 9.16, 8.56], "O48": [5.12, 10.07, 6.33], "O49": [7.03, 6.0, 4.34], "O50": [5.39, 2.39, 2.24], "O51": [5.5, 8.72, 2.36], "O52": [8.98, 8.91, 3.73], "O53": [2.1, 6.56, 4.51], "O54": [1.24, 0.91, 9.28], "O55": [1.8, 3.81, 10.6], "O56": [6.08, 3.57, 4.6], "O57": [1.96, 5.85, 1.54], "O58": [8.75, 4.0, 5.64], "O59": [3.99, 3.88, 0.65], "O60": [2.33, 10.07, 0.54], "O61": [8.89, 0.64, 4.27], "O62": [9.52, 5.29, 1.0], "O63": [4.83, 7.33, 7.3], "O64": [8.72, 0.54, 9.47], "O65": [9.81, 9.76, 0.74], "O66": [3.24, 9.4, 4.8], "O67": [7.5, 0.5, 1.72], "O68": [6.82, 5.84, 10.0], "O69": [4.52, 6.76, 4.11], "O70": [0.61, 4.18, 2.72], "O71": [6.48, 0.24, 8.48], "O72": [6.27, 4.9, 6.99], "O73": [6.35, -0.06, 4.04], "O74": [3.4, 4.04, 3.31], "O75": [10.36, 2.04, 7.15], "O76": [5.26, 6.37, 12.15], "O77": [8.5, 10.51, 6.46], "O78": [2.94, 0.8, 7.09], "O79": [3.82, 1.87, 9.85], "O80": [7.62, 7.09, 2.31], "O81": [2.41, 2.12, 2.14], "O82": [4.13, 1.72, 4.85], "O83": [1.13, 10.33, 2.92], "O84": [2.72, 6.01, 7.96], "O85": [10.08, 7.45, 6.29], "O86": [6.79, 4.61, 1.56], "O87": [3.88, 4.59, 5.97], "O88": [6.04, 8.53, 10.32], "O89": [5.19, 0.34, 0.63], "O90": [4.09, 0.24, 2.92], "O91": [7.08, 8.35, 5.21], "O92": [0.41, 2.14, 4.32], "O93": [2.04, 8.68, 7.39], "O94": [2.98, 8.29, 2.2], "O95": [10.09, 1.34, 1.84], "O96": [8.33, 3.04, 3.17], "O97": [6.45, 2.78, 9.97], "O98": [4.09, 10.17, 8.88], "O99": [7.21, 8.49, 7.98], "O100": [10.36, 4.52, 8.72], "O101": [8.67, 7.4, 10.3], "O102": [3.35, 7.56, -0.3], "O103": [0.7, 4.76, 6.04], "O104": [5.34, 2.32, 7.24], "O105": [2.33, 3.29, 8.04], "O106": [1.25, 7.65, 9.76], "O107": [4.68, 4.48, 8.83], "O108": [9.48, 2.62, 10.47], "O109": [10.73, 7.66, 2.03], "V110": [10.1, 0.79, 10.67]}}, "gap_in_hse06_ev": 5.53, "gap_in_r2scan_ev": 4.41, "levels": [{"charges": "+2/+1", "above_valence_edge_in_hse06_ev": 0.35, "below_conduction_edge_in_hse06_ev": 5.18, "above_valence_edge_in_r2scan_ev": 0.08}, {"charges": "+1/0", "above_valence_edge_in_hse06_ev": 2.11, "below_conduction_edge_in_hse06_ev": 3.41, "above_valence_edge_in_r2scan_ev": 1.63}, {"charges": "0/−1", "above_valence_edge_in_hse06_ev": 4.83, "below_conduction_edge_in_hse06_ev": 0.7, "above_valence_edge_in_r2scan_ev": 4.03}], "vertical_levels": [{"from_charge": "+2", "to_charge": "+1", "above_valence_edge_in_hse06_ev": 1.61, "below_conduction_edge_in_hse06_ev": 3.92}, {"from_charge": "+1", "to_charge": "0", "above_valence_edge_in_hse06_ev": 3.48, "below_conduction_edge_in_hse06_ev": 2.05}, {"from_charge": "0", "to_charge": "+1", "above_valence_edge_in_hse06_ev": 0.88, "below_conduction_edge_in_hse06_ev": 4.64}, {"from_charge": "0", "to_charge": "−1", "above_valence_edge_in_hse06_ev": 6.07, "below_conduction_edge_in_hse06_ev": -0.55, "notes_on_hse06": ["Here it lies within the conduction band."]}, {"from_charge": "−1", "to_charge": "0", "above_valence_edge_in_hse06_ev": 3.57, "below_conduction_edge_in_hse06_ev": 1.95}], "u_by_charge_in_hse06_ev": {"+1": 1.77, "0": 2.72}, "states_in_hse06": [{"charge": "+2", "unpaired_electrons": 0, "lowest_of_the_charges_tried_at_fermi_levels": "below 0.35 eV", "formation_energy_in_r2scan_ev": 0.33, "correction_included_in_hse06_ev": 1.19, "bonds_of_the_added_V": "O at 1.75, O at 1.77, O at 1.79, O at 1.82, O at 1.93 Å", "other_minima": [{"uncorrected_energy_over_this_in_hse06_ev": 0.04, "unpaired_electrons": 2, "carriers": "some trapped elsewhere in the film"}], "unpaired_electrons_tried_in_either_method": [0, 2], "starts": {"HSE06": 2, "r²SCAN": 13}, "largest_force_ev_per_angstrom": 0.046, "relaxed_positions_of_atoms_that_moved_over_0.15_angstrom": {"Al22": [3.0, 0.36, 9.7], "O64": [8.86, 0.52, 9.52], "O71": [6.69, 0.33, 8.57], "O98": [4.27, 10.21, 8.86]}}, {"charge": "+1", "unpaired_electrons": 1, "carriers": "on or beside the defect", "lowest_of_the_charges_tried_at_fermi_levels": "above 0.35 eV and below 2.11 eV", "formation_energy_in_r2scan_ev": 0.41, "correction_included_in_hse06_ev": 0.35, "bonds_of_the_added_V": "O at 1.82, O at 1.84, O at 1.89, O at 1.90, O at 1.94 Å", "atoms_with_most_spin": [{"atom": "V110", "spin": 0.96}], "unpaired_electrons_tried_in_either_method": [1], "starts": {"HSE06": 1, "r²SCAN": 7}, "largest_force_ev_per_angstrom": 0.044}, {"charge": "0", "unpaired_electrons": 2, "carriers": "on or beside the defect", "lowest_of_the_charges_tried_at_fermi_levels": "above 2.11 eV and below 4.83 eV", "formation_energy_in_r2scan_ev": 2.04, "bonds_of_the_added_V": "O at 1.91, O at 1.94, O at 1.95, O at 1.99, O at 2.07 Å", "atoms_with_most_spin": [{"atom": "V110", "spin": 1.83}], "unpaired_electrons_tried_in_either_method": [0, 2], "starts": {"HSE06": 1, "r²SCAN": 9}, "largest_force_ev_per_angstrom": 0.035}, {"charge": "−1", "unpaired_electrons": 3, "carriers": "on or beside the defect", "lowest_of_the_charges_tried_at_fermi_levels": "above 4.83 eV", "formation_energy_in_r2scan_ev": 6.08, "correction_included_in_hse06_ev": 0.16, "bonds_of_the_added_V": "O at 2.02, O at 2.03, O at 2.04, O at 2.13, O at 2.16 Å", "atoms_with_most_spin": [{"atom": "V110", "spin": 2.68}], "unpaired_electrons_tried_in_either_method": [1, 3], "starts": {"HSE06": 1, "r²SCAN": 11}, "largest_force_ev_per_angstrom": 0.04, "relaxed_positions_of_atoms_that_moved_over_0.15_angstrom": {"O54": [1.31, 0.86, 9.13], "O64": [8.59, 0.64, 9.28], "O65": [9.76, 9.58, 0.89], "O71": [6.38, 0.13, 8.39], "O95": [10.13, 1.44, 2.03], "O108": [9.34, 2.81, 10.55], "O109": [10.84, 7.64, 2.21]}}]}